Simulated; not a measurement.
{"formula": "Mn3GaC", "space_group": "Pm-3m", "property": "altermagnetism and spin splitting", "method": {"name": "r²SCAN", "program": "dft", "known_error": "Its classing of a given order agreed with a second analysis for all 137 antiferromagnets in our tests, so it is as sure as the calculated order and structure."}, "notes": ["The remaining notes are on the crystal's structure and ground state.", "A non-collinear magnetic order, of which none was calculated, may be lower.", "r²SCAN can give a metal moments that are too large, or that the real one lacks, and can choose the wrong order.", "r²SCAN's large moments on Mn made several metals' volumes over 5% too large in our tests."], "caution": "The crystal's structure or ground state is in some doubt; see the notes after the results.", "values": {"is_altermagnet": false, "largest_spin_moment_within_a_sphere_μB": 3.07}, "measured": ["Measured: ordered moment 1.8 μB (cubic, for Mn, 4.2 K).", "Measured: ordered moment 1.8 μB (cubic perovskite type, for Mn, 4.2 K, antiferromagnetic state, neutron diffraction)."], "structure": {"cell": {"a": 3.978}, "sites": [["Mn", "3c", 0, 0.5, 0.5], ["Ga", "1a", 0, 0, 0], ["C", "1b", 0.5, 0.5, 0.5]], "relaxed_in": "r²SCAN", "starting_structure": "a measured one from the Crystallography Open Database"}, "ground_state": {"method": "r²SCAN", "program": "dft", "energy_above_hull_meV_per_atom": 0, "magnetic_order": "antiferromagnetic"}, "notes_on_the_results": {"notes": ["In the calculated order, spins are opposed in 1/3 of the Mn–Mn pairs at 2.81 Å and in 1/3 at 3.98 Å. The real crystal's pattern can be another.", "It isn't an altermagnet, since a translation takes one spin's atoms to the other's, which makes the two spins' bands the same at every k-point. None of the orders that were searched is one.", "The remaining notes are on the crystal's structure and ground state.", "Its volume ends 6% larger than in the measured structure from which it began, which is beyond the usual error.", "In its magnetic order, a distortion strains the crystal by up to 1.9% and shifts atoms by up to 0.03 Å, which is averaged out in the structure that is given."]}}